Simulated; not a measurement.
{"formula": "C11H17Br2N3Zn", "space_group": "P-1", "property": "refractive index and optical absorption", "method": {"name": "r²SCAN+rVV10 by independent particles, moved to HSE06's gap, without excitons, local fields, phonons or spin–orbit coupling", "program": "dft", "known_error": "In our tests on three crystals of molecules or rare-gas atoms the refractive index was 6 to 9% too high, partly because their relaxed cells are denser than the measured ones."}, "notes": ["Local fields, which are strong in a molecule or a molecular ion, would lower the index most along its bonds, and can halve the birefringence.", "The onsets rest on HSE06's gap, which is too narrow in such crystals, and leave out excitons, which lower a real edge and so take back much of that error, or reverse it. In our two tests, that gap lay 0.3 and 0.4 eV above the measured edge of absorption.", "Coordinates of k are in the reciprocal axes of the conventional cell.", "The remaining notes are on the crystal's structure and ground state.", "In a crystal of molecules, the gap in r²SCAN+rVV10 was typically 35 to 45% narrower than by G₀W₀ in our tests."], "structure": {"cell": {"a": 7.49, "b": 8.925, "c": 11.738, "alpha": 98.19, "beta": 103.92, "gamma": 112.09}, "sites": [["N", "2i", 0.0638, 0.2141, 0.2663], ["N", "2i", 0.0711, 0.9341, 0.3135], ["N", "2i", 0.354, 0.2714, 0.1163], ["H", "2i", 0.0547, 0.6077, 0.7375], ["H", "2i", 0.027, 0.4053, 0.5779], ["H", "2i", 0.0097, 0.3318, 0.0625], ["H", "2i", 0.0686, 0.142, 0.9774], ["H", "2i", 0.1345, 0.5439, 0.1424], ["H", "2i", 0.1944, 0.8367, 0.6809], ["H", "2i", 0.2159, 0.7803, 0.3332], ["H", "2i", 0.2093, 0.4689, 0.3378], ["H", "2i", 0.254, 0.0651, 0.9685], ["H", "2i", 0.2743, 0.254, 0.9274], ["H", "2i", 0.3178, 0.3454, 0.5546], ["H", "2i", 0.3491, 0.0957, 0.6157], ["H", "2i", 0.3396, 0.616, 0.7781], ["H", "2i", 0.3884, 0.5022, 0.0794], ["H", "2i", 0.3826, 0.6118, 0.9336], ["H", "2i", 0.4123, 0.8017, 0.8927], ["H", "2i", 0.4496, 0.5045, 0.2344], ["Zn", "2i", 0.2801, 0.119, 0.2468], ["C", "2i", 0.0486, 0.3011, 0.6058], ["C", "2i", 0.0793, 0.8756, 0.6982], ["C", "2i", 0.0828, 0.0311, 0.6715], ["C", "2i", 0.0882, 0.8021, 0.3458], ["C", "2i", 0.0829, 0.3798, 0.2575], ["C", "2i", 0.1312, 0.4206, 0.1442], ["C", "2i", 0.2095, 0.2672, 0.5923], ["C", "2i", 0.2275, 0.1289, 0.6257], ["C", "2i", 0.2294, 0.1772, 0.9898], ["C", "2i", 0.3388, 0.4326, 0.1447], ["C", "2i", 0.4314, 0.6871, 0.8713], ["Br", "2i", 0.3534, 0.8959, 0.1439], ["Br", "2i", 0.4313, 0.7145, 0.5709]], "relaxed_in": "r²SCAN+rVV10", "starting_structure": "a measured one from the Crystallography Open Database"}, "values": {"refractive_index_at_long_wavelengths": 1.76, "electronic_permittivity": 3.08, "refractive_index_at_589_nm": 1.8, "refractive_index_at_589_nm_by_polarisation": {"at 37° from c": 1.66, "at 9° from a": 1.81, "at 32° from b": 1.91}, "birefringence_at_long_wavelengths": 0.213, "birefringence_at_589_nm": 0.252, "abbe_number": 23, "onset_of_direct_absorption_at_1_per_μm_eV": 3.78, "onset_above_band_gap_eV": 0.25, "onset_of_direct_absorption_at_10_per_μm_eV": 3.99, "direct_absorption_at_589_nm_per_μm": 0, "efficiency_of_an_ideal_solar_cell_0.5_μm_thick_by_direct_absorption_percent": 0.6}, "ground_state": {"method": "r²SCAN+rVV10", "program": "dft", "energy_above_hull_meV_per_atom": 161, "magnetic_order": "none"}, "notes_on_the_results": {"notes": ["Every transition is moved up by 1.04 eV, which makes the least direct gap 3.59 eV, as in HSE06. The band gap in HSE06 is 3.53 eV, and without phonons nothing is absorbed between the two.", "The transition across r²SCAN+rVV10's least direct gap, at a point near k = (−0.41, 0.26, 0.46), is forbidden or nearly so: its Kane energy 2|p|²/m is under 0.01 eV. The first transition at that point whose mean Kane energy is 1 eV or more lies 1.18 eV higher.", "Some polarisation reaches 1 per μm at 3.63 eV, and at 3.89 eV all of them do, a spread of 0.26 eV. The first polarisation lies at 15° from b and the last at 27° from c, 85° apart. In between, the strongest absorption falls back to 0.88 per μm, at 3.66 eV.", "Up to 11 eV, the mean ε₂, smoothed by 0.1 eV, has 5 peaks, of which the lowest in energy and the most prominent are 2.3 at 5.0 eV, 1.4 at 5.9 eV, 1.4 at 6.3 eV and 2.3 at 7.1 eV.", "The remaining notes are on the crystal's structure and ground state.", "Its volume ends 6% smaller than in the measured structure from which it began. The calculation leaves out thermal and zero-point expansion."]}, "run_times": {"this_property": ["HSE06 single point with band energies (68 atoms, 18 k-points, bands at 7 k-points): 53 s on 32 vCPUs (Intel Xeon).", "r²SCAN+rVV10 single point with independent-particle optics (68 atoms, 30 k-points, 267 bands, k·p interpolation between the k-points): 72 s on 16 vCPUs (Intel Xeon).", "r²SCAN+rVV10 single point with independent-particle optics (68 atoms, 30 k-points, 1 k-point for the optics, 95 empty bands): 88 s on 16 vCPUs (Intel Xeon).", "Together these used 71 vCPU-minutes."]}}